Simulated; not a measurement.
{"formula": "In2Se2S", "space_group": "C2/m", "property": "point defect", "of": {"defect": "S on Se's site", "site": ["Se", "4i", 0.1009, 0, 0.8141]}, "method": {"name": "HSE06 supercell at one k-point, with the atoms held where r²SCAN+rVV10 left them after a search in PBEsol, and corrected for its size", "program": "VASP 6.6.1, with our DFT code for the band gap and the permittivities, and pydefect 0.10.1 for the correction", "known_error": "This sort of defect wasn't checked systematically, but donors' levels deeper than 0.1 eV were 0.3 eV from measured ones on average, and anion vacancies' 0.5 eV; it binds localised holes less deeply than our study in r²SCAN, by up to 2 eV in the widest gaps."}, "notes": ["Charges from +2 to −2 were calculated, in a supercell of 50 atoms whose images lie 10.4 Å apart. There, at one mean-value k-point, away from Γ, VASP relaxed 17 defect structures with PBEsol, and then, with r²SCAN+rVV10, the best at each charge that the defect held. A relaxation stops, often at its first step in the second functional, once it is predicted to gain under 4 meV more in the first or 8 meV in the second, and that gain is counted. One that runs out of steps may have up to 50 meV left. The size correction (after Kumagai and Oba) uses a static permittivity of 8.2 to 15.2 by axis. Of two sites it is on the one that is lowest at a charge of 0, by 0.01 eV in PBEsol. Its other charges were started only there, and on another site its levels may differ.", "An electron that might trap itself beside it wasn't sought. Only the nearest neighbours are listed, so longer bonds may be left out.", "The remaining notes are on the crystal's structure and ground state.", "The gap in r²SCAN+rVV10 is typically 20 to 30% too narrow, by our tests."], "caution": "Some of these results are doubtful; see the notes after them.", "structure": {"cell": {"a": 20.118, "b": 3.967, "c": 6.797, "beta": 88.14}, "sites": [["In", "4i", 0.1189, 0, 0.4444], ["In", "4i", 0.3357, 0, -0.0011], ["Se", "4i", 0.1009, 0, 0.8141], ["Se", "4i", 0.4396, 0, 0.7226], ["S", "4i", 0.2209, 0, 0.2099]], "relaxed_in": "r²SCAN+rVV10", "starting_structure": "a calculated one from the Alexandria database"}, "values": {"host_band_gap_eV": 1.99, "stable_charges": [0], "transition_levels": []}, "ground_state": {"method": "r²SCAN+rVV10", "program": "our DFT code", "energy_above_hull_meV_per_atom": 45, "magnetic_order": "none"}, "notes_on_the_results": {"notes": ["The perfect crystal gains by a distortion that a defect or a carrier set off in another calculation, so it is probably unstable at 0 K, and these numbers are for the undistorted form.", "VASP then ran HSE06 on two of the defect's structures and on the perfect cell, with the atoms held. Those are the states that were stable in r²SCAN or might become so, and the hybrid hasn't tested any other charge. The valence-band top is the perfect cell's highest level, moved by r²SCAN's step from its k-point to the true top, and the gap of 2.0 eV is HSE06's by our DFT code.", "The defect is neutral at every Fermi level, with no level found in the gap. No positive state was found to be stable in the gap (though the crossing (+1/0) lies only 0.02 eV inside the valence band). No negative state was found to be stable in the gap.", "Counting from the valence-band top, the study from r²SCAN+rVV10's energies, in the same gap, has (+1/0) at 0.03 eV. That study's energy at a charge of +1 isn't plain r²SCAN's, whose self-interaction tends to spread a carrier. The trapped hole's energy is taken from its orbital, as calculated in the same structure without that carrier.", "At a charge of 0, it has 3 In at 2.43 to 2.60 Å, where Se had 3 In at 2.53 to 2.70 Å.", "The remaining notes are on the crystal's structure and ground state.", "The crystal's relaxation moved far from the starting structure."]}, "run_times": {"this_property": ["Our DFT code, r²SCAN single point, 2 runs (10 atoms): 8 s (36 k-points) and 16 s (144 k-points) on 4 vCPUs (AMD EPYC).", "Our DFT code, r²SCAN single point with band energies (10 atoms, 36 k-points, bands at 99 k-points): 9 s on 16 vCPUs (AMD EPYC).", "Our DFT code, r²SCAN single point with band energies, 2 runs (10 atoms, 36 k-points): 8 s (bands at 15 k-points) and 17 s (bands at 59 k-points) on 4 vCPUs (AMD EPYC).", "Our DFT code, HSE06 single point with band energies (10 atoms, 36 k-points, bands at 6 k-points): 94 s on 16 vCPUs (Intel Xeon).", "Our DFT code, r²SCAN single point with band energies (10 atoms, 100 k-points, bands at 4 k-points): 13 s on 4 vCPUs (Intel Xeon).", "Our DFT code, r²SCAN DFPT Γ-point phonons, permittivity and Born charges with their ground state (10 atoms, 60 k-points, 240-point k-mesh for the density and further k-points of its own for the field's response): 96 s on 16 vCPUs (Intel Xeon).", "pydefect, finite-size charge corrections, 20 runs: 2 to 4 s each on 4 vCPUs, summing to 51 s.", "Its runs, timed or not, include those on the perfect crystal, and the semilocal search for the defect's structures."]}}